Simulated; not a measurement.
{"formula": "MnFeAs4", "space_group": "P2/m", "property": "magnetic ground state among collinear orders", "method": {"name": "r²SCAN", "program": "dft", "known_error": "On metals of V to Ni other than oxides and halides in our tests, it told rightly whether a magnet has a net moment or is an antiferromagnet in 82 of 96, made strong magnets' net moments 14% too large on average, and gave moments to 13 of 22 that have no magnetic order. Its competing phases and elements may have used any of our builds. Put on one zero, their energies agreed within 0.13 meV per atom in nine of ten, but about one magnetic run in fifty ended in another state."}, "notes": ["The moments are spins alone, and a site's is that within a sphere whose radius is about 0.4 of its atom's shortest bond.", "A label such as As1 counts that element's sites, in the structure's order.", "r²SCAN puts the magnetic metals Cr, Fe and Co too low in energy beside many of their compounds, so one that has been made can seem unstable, most of all where that element is among its competing phases.", "Plain r²SCAN's moments in the antiferromagnetic metals that we tested were about right where the measured ones are large, but 1 to 2 μB too high where those are about 2 μB or less. Plain r²SCAN also gives moments, small or large, to many metals that have no magnetic order."], "caution": "Some of these results are doubtful; see the notes after them.", "structure": {"cell": {"a": 5.225, "b": 3.129, "c": 6.093, "beta": 90.11}, "sites": [["Mn", "1a", 0, 0, 0], ["Fe", "1h", 0.5, 0.5, 0.5], ["As", "2m", 0.1888, 0, 0.622], ["As", "2n", 0.3296, 0.5, 0.1398]], "relaxed_in": "r²SCAN", "starting_structure": "a calculated one from the Open Quantum Materials Database"}, "values": {"magnetic_order": "antiferromagnetic", "kind_of_order_is_decided_in_this_method": true, "net_moment_μB_per_formula_unit": 0.0, "site_moments_μB": {"Mn": [3.01, -3.01], "Fe": [0.98, -0.98], "As1": [0.04, -0.04], "As2": [0.02, -0.02]}, "list_of_orders": [{"order": "the ground state's order (spins opposed in half of the Mn–Mn pairs at 3.14 Å, 3/4 of the Fe–Mn pairs at 4.30 Å, 3/4 at 4.31 Å, none of the Mn–Mn pairs at 5.21 Å and half at 6.09 Å)", "energy_meV_per_magnetic_atom": -13.9}, {"order": "spins opposed in half of the Mn–Mn pairs at 3.14 Å, 3/4 of the Fe–Mn pairs at 4.30 Å, 3/4 at 4.31 Å, half of the Mn–Mn pairs at 5.21 Å and 1/3 at 6.09 Å", "energy_meV_per_magnetic_atom": -10.7}, {"order": "spins opposed in half of the Mn–Mn pairs at 3.14 Å, 3/4 of the Fe–Mn pairs at 4.30 Å, 3/4 at 4.31 Å, none of the Mn–Mn pairs at 5.21 Å and 1/3 at 6.09 Å", "energy_meV_per_magnetic_atom": -9.9}, {"order": "spins opposed in all of the Mn–Mn pairs at 3.14 Å, half of the Fe–Mn pairs at 4.30 Å, half at 4.31 Å, none of the Mn–Mn pairs at 5.21 Å and all at 6.09 Å", "energy_meV_per_magnetic_atom": -2.3}, {"order": "parallel spins on Mn with Fe opposed", "energy_meV_per_magnetic_atom": 0}]}, "ground_state": {"method": "r²SCAN", "program": "dft", "energy_above_hull_meV_per_atom": 12}, "notes_on_the_results": {"notes": ["By their coarse meshes of k-points, the list's energies can be several meV off.", "Spins are opposed in half of the Fe–Fe pairs at 3.13 Å and in half of the Mn–Mn pairs at 3.13 Å.", "This is the lowest state found from 24 collinear starts. The list's distances and energies, per Mn or Fe atom, are from rougher runs with fewer k-points, on the structure relaxed from parallel spins. With the two compared states relaxed and with the full k-points, this state lies 29 meV per Mn or Fe atom below the state whose large Mn spins are parallel. The list leaves out further states, from −8.0 up.", "By our own fit to the orders' energies, the couplings compete. So a non-collinear order, which this search leaves out, may be lower.", "In its magnetic order, a distortion shifts atoms by up to 0.05 Å, which is averaged out in the structure that is given."]}}